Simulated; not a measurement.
{"formula": "ScNi2Ge3", "space_group": "I4/mmm", "property": "orbital make-up of the electronic states", "method": {"name": "r²SCAN, with Löwdin's projections of the states", "program": "our DFT code", "known_error": "In our tests on 61 crystals, our DFT code and VASP agreed within 0.05 eV on a centre and 1 point on a share nine times in ten, but another choice of orbitals often changes a share by 10 to 60% of itself, and typically moves a centre by 0.1 eV, or by 0.3 for an early metal's d and 0.7 for a metal's p."}, "notes": ["Our DFT code projects the states on free atoms' orbitals, made orthogonal by Löwdin's method, and our own script averages over energy, so counts and shares are approximate.", "A shell's centre is the mean energy of the middle 80% of its filled states, over all its element's atoms, and its marks are the means around their 10% and 90% points. Its count includes its share of the bonds, so a formally empty shell has one too.", "Energies are from the Fermi level, and states are counted down to −12 eV, or −17 for Sc 3d, Ge 4s and Ge 4p. A shell may have gaps between its marks, so its centre is a mean and needn't be a level. Weight in a distant band can pull a mark far out, and the centre too.", "Densities of states are of both spins, and are converged to about 5%, except beside narrow peaks and in dips. Those at the Fermi level are averaged over about 0.1 eV, so beside a steep edge they take in its tail.", "The rest of the states lies in shells that aren't named, such as most elements' outer s, or in no orbital, as between the atoms. Most metals' empty p shells aren't projected on, so their neighbours' counts and shares take in part of that weight.", "The d shell of Sc is wide enough to take in part of the neighbours' states, so its weight in the filled states and at the Fermi level can be too high."], "values": {"filled_shells": {"Sc 3d": {"electrons_per_atom": 1.8, "centre_eV": -2.09, "lower_mark_eV": -6.7, "upper_mark_eV": -0.3}, "Ni 3d": {"electrons_per_atom": 8.9, "centre_eV": -2.38, "lower_mark_eV": -4.0, "upper_mark_eV": -1.1}, "Ge 4s": {"electrons_per_atom": 1.4, "centre_eV": -9.2, "lower_mark_eV": -11.8, "upper_mark_eV": -4.3}, "Ge 4p": {"electrons_per_atom": 3.0, "centre_eV": -3.8, "lower_mark_eV": -8.1, "upper_mark_eV": -1.0}}, "states_at_the_fermi_level_per_eV_per_atom": 0.48, "mean_states_per_eV_per_atom_in_ranges_from_the_fermi_level": {"−1.5 to 0 eV": 0.64, "−0.3 to 0 eV": 0.61, "0 to 0.3 eV": 0.42, "0 to 1.5 eV": 0.32}, "shares_at_the_fermi_level_percent": {"Ni 3d": 39, "Ge 4p": 27, "Sc 3d": 24, "Ge 4s": 4, "the rest": 6}, "states_at_the_fermi_level_per_eV_per_atom_of_its_element": {"Sc 3d": 0.7, "Ni 3d": 0.56, "Ge 4s": 0.033, "Ge 4p": 0.25}}, "structure": {"cell": {"a": 3.941, "c": 23.91}, "sites": [["Sc", "4e", 0, 0, 0.1542], ["Ni", "4d", 0, 0.5, 0.25], ["Ni", "4e", 0, 0, 0.3995], ["Ge", "4e", 0, 0, 0.3044], ["Ge", "8g", 0, 0.5, 0.0521]], "relaxed_in": "r²SCAN", "starting_structure": "a calculated one, made by putting other elements into a structure from the Materials Project or the Crystallography Open Database and relaxing it with the learned potential PET-OMat"}, "ground_state": {"method": "r²SCAN", "program": "our DFT code", "energy_above_hull_meV_per_atom": 31, "magnetic_order": "none"}, "notes_on_the_results": {"notes": ["Within 1.5 eV of the Fermi level the density of states, per eV and atom and averaged over about 0.1 eV, is highest (1.20) at the lower end of that range. Within 1.5 eV of the Fermi level it is lowest (0.22) at +1.35 eV."]}, "run_times": {"this_property": ["Our DFT code, r²SCAN single point with density of states (12 atoms, 9×9×9 k-mesh, 17×17×17 k-mesh for the density of states): 43 s on 16 vCPUs (AMD EPYC)."]}}